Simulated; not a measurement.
{"property": "adsorption energy beyond DFT", "adsorbate": "HCl", "adsorbate_name": "hydrogen chloride", "adsorbate_formula": "HCl", "surface": "bare Ru(0001)", "series": ["Adsorption of the hydrides of Si, P, S and Cl on bare Ru(0001), changing the element", "Adsorption of the hydrogen halides on bare Ru(0001), changing the halogen", "Adsorption of chlorinating gases on bare Ru(0001), changing the gas", "Adsorption of HCl on the close-packed faces of bare metals, changing the metal", "Adsorption of HCl on the metals, nitrides and oxides that meet in selective deposition, changing the surface", "Adsorption of HCl on Ru(0001), changing how the surface is ended"], "definition": "The energy of the slab with one adsorbate, less those of the relaxed clean slab and the free adsorbate, so that a negative one means binding. It has no zero-point, thermal or spin–orbit term.", "slab": "The slab was cut from the bulk crystal, with 4 atomic layers. The lowest 2 are held at the bulk's places. Its cell has 64 Ru, and one adsorbate on one side, which is 0.99 per nm².", "structures": "A value beyond DFT is from single points on r²SCAN+rVV10's lattice and structures, and not at its own minimum. The structure with the adsorbate is the lowest found in which it stays whole, from poses that learned potentials proposed. Its Cl is bonded to 1 Ru of the surface.", "methods": {"RPA": "Exact exchange and the RPA's correlation on PBEsol's orbitals, with PAW, cutoffs of 570 eV for the orbitals and 200 eV for the response, and the DFT code's own corrections for that cutoff and for the mesh. It takes the whole slab, without spin, in a cell 22 Å high, with a shifted 2×2 mesh, and the free adsorbate in a box. The slab has Fermi–Dirac smearing of 0.1 eV.", "the functionals": "Plane-wave PAW DFT, with a dipole correction and Gaussian smearing of 0.2 eV, extrapolated to none. r²SCAN+rVV10 relaxed the slabs at a cutoff of 570 eV with a shifted 2×2 mesh, and their energies are single points with a shifted 3×3 mesh. rev-vdW-DF2, vdW-DF2 and RPBE each relaxed the lowest structure and its references again, with no search of its own (so a looser form may be lower in it) and with the slab scaled to its own lattice, at 510 eV (570 for vdW-DF2). The free adsorbate is in a box, at Γ with 0.01 eV of smearing. The DFT code's cutoffs are the middle of a smooth edge, and its single points have its search for lower electronic states. The slab's runs have no spin."}, "known_errors": {"beyond DFT": "This sort of face and adsorbate is unchecked against measurements. Against 16 measured energies of NH₃ and small organic molecules on Cu, Ag, Au and Pt, RPA erred by 0.12 eV (18%) on average, and missed our marks for changes between like cases; r²SCAN+rVV10 erred by 0.22 eV (31%) in the same cases. In tests of convergence alone, a finer mesh or a higher response cutoff moved the RPA by 0.01 eV (1%) on average.", "the functionals": "Against 16 measured energies of NH₃ and small organic molecules on Cu, Ag, Au and Pt, r²SCAN+rVV10 failed our check. It missed them by 0.22 eV on average (31% of their mean), always binding too strongly, and changes between like cases by 0.22 eV (42%). The other methods' errors in the energies were 11% in rev-vdW-DF2, 34% in vdW-DF2 and 55% in RPBE (4 cases). None of those adsorbates had Cl. Against the RPA on its own structures, on Cu, Ru, Mo and TiN, r²SCAN+rVV10 bound molecules more strongly by 0.42 eV on average (44%, in 38 cases), and atoms and radicals by 0.45 eV (12%, in 17). rev-vdW-DF2 did so by 21% and 13%. In 70 random cases, two searches that were at least as thorough as this one differed by over 0.05 eV in five (by up to 1.2 eV, or about 50%), and in a sixth only one of them found a minimum with the molecule whole. So a lower structure is missed in a few per cent or more. In 25 cases, 1.3 to 2 times the area moved the energy by 0.02 eV on average (1%), and 0.19 at most. On ten metallic faces two more held layers moved CO's and O's energies by 0.06 eV on average (2%), and by 0.13 at most."}, "notes": ["In r²SCAN+rVV10 the search also met a lower product of a reaction, so the whole adsorbate is at best metastable."], "adsorption_energy_eV": {"RPA": -0.22, "r²SCAN+rVV10": -0.46, "rev-vdW-DF2": -0.36, "vdW-DF2": -0.2, "RPBE": -0.03}, "agreement": "All the methods agree on the sign.", "structure": {"about": "In Å, from the slab's nearest atom, with z along the outward normal.", "cell_ang": [[10.788, 0.0, 0.0], [-5.394, 9.343, 0.0], [0.0, 0.0, 23.0]], "adsorbate": ["Cl -0.04 0.02 2.57", "H -1.14 0.68 2.71"], "nearest_atoms_of_the_slab": ["Ru 0.00 0.00 0.00", "Ru -1.37 2.36 -0.05", "Ru -2.73 0.01 -0.05", "Ru 1.36 2.36 -0.05", "Ru -1.36 -2.36 -0.05", "Ru 2.72 0.00 -0.05", "Ru 1.36 -2.35 -0.05", "Ru -4.04 2.33 -0.04", "Ru -1.35 0.78 -2.09", "Ru 1.35 0.78 -2.09"]}, "run_times": ["the RPA on PBEsol's orbitals, in the DFT code, 3 runs (2 to 66 atoms): 21 to 153 s each on one H200."]}